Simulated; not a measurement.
{"formula": "SrRuPdSn2", "space_group": "P4/nmm", "property": "relaxed structure and formation energy", "method": {"name": "r²SCAN", "program": "dft", "known_error": "On alloys and other crystals with few anions or none in our tests, it missed measured formation enthalpies by 0.05 eV per atom and volumes by 1.5% on average. Its competing phases and elements may have used any of our builds. Put on one zero, their energies agreed within 0.13 meV per atom in nine of ten, but about one magnetic run in fifty ended in another state."}, "notes": ["A learned potential took the relaxation's first steps, and DFT finished it. No distortion of lower symmetry was looked for, except any that an order of spins or orbitals brings, so the crystal may be unstable against one.", "The values with spin–orbit coupling rest on a further run, with no atom moved. All the others leave it out.", "The hull is built from a list of measured and predicted phases of these elements, in the same method. Most of those were relaxed by a learned potential and then loosely by DFT, which in a few left the potential's cell as it was.", "In our tests the cohesive energies of 22 transition metals missed by 0.4 eV per atom on average, and a compound carries its elements' errors in proportion.", "The states at the Fermi level are averaged over about 0.1 eV.", "A label such as Sn1 counts that element's sites, in the structure's order.", "Our list of phases has no other structure of this formula, so none was compared.", "r²SCAN puts grey tin, the reference for Sn, about 0.1 eV per atom too far below white tin, the metal (against the real difference in Mehl et al., arXiv:2010.07168). So a metal's formation energy can be about 0.1 eV too high for each Sn atom, as our fit to measured intermetallics also finds, with a wide scatter. That changes its energy above the hull only where elemental Sn is a competing phase."], "values": {"formation_energy_eV_per_atom": -0.502, "energy_above_hull_meV_per_atom": 71, "cohesive_energy_eV_per_atom": 4.24, "band_gap_eV": 0.0, "states_at_fermi_level_per_eV_per_atom": 0.54, "unenhanced_sommerfeld_coefficient_mJ_per_K2_per_mol_of_atoms": 1.26, "density_g_per_cm3": 7.73, "volume_Å3_per_atom": 22.87, "magnetic_order": "none", "formation_energy_with_spin_orbit_eV_per_atom": -0.5, "band_gap_with_spin_orbit_eV": 0.0, "states_at_fermi_level_with_spin_orbit_per_eV_per_atom": 0.54, "dimensions_of_bonding": 3, "is_polar": false, "nearest_neighbours_Å": {"Ru–Sn": 2.62, "Pd–Sn": 2.7, "Sr–Ru": 3.41}, "neighbours": {"Sr": "4 Ru at 3.41 Å, 9 Sn (4 at 3.50, 4 at 3.68 and 1 at 3.74 Å) and 4 Pd at 3.57 Å", "Ru": "4 Sn at 2.62 Å, 4 Ru at 3.26 Å and 4 Sr at 3.41 Å", "Pd": "5 Sn (4 at 2.70 and 1 at 2.73 Å) and 4 Sr at 3.57 Å", "Sn1": "4 Pd at 2.70 Å, 4 Sn at 3.26 Å and 4 Sr at 3.68 Å [distorted cuboctahedron]", "Sn2": "4 Ru at 2.62 Å, 1 Pd at 2.73 Å and 4 Sr at 3.50 Å [1 more Sr at 3.74 Å]"}, "lowest_mixture_of_other_formulas": [{"formula": "SrPdSn2", "space_group": "Cmcm", "share_of_atoms": 0.8, "formation_energy_eV_per_atom": -0.716, "structure_is_by_analogy": true}, {"formula": "Ru", "share_of_atoms": 0.2}], "energy_above_that_mixture_meV_per_atom": 71}, "structure": {"origin_choice": 2, "cell": {"a": 4.611, "c": 10.754}, "sites": [["Sr", "2c", 0.25, 0.25, 0.233], ["Ru", "2a", 0.75, 0.25, 0], ["Pd", "2c", 0.25, 0.25, 0.6313], ["Sn", "2b", 0.75, 0.25, 0.5], ["Sn", "2c", 0.25, 0.25, 0.8849]], "relaxed_in": "r²SCAN", "before_relaxation": {"source": "a calculated one from the Open Quantum Materials Database", "space_group": "P4/nmm", "origin_choice": 2, "cell": {"a": 4.613, "c": 10.933}, "sites": [["Sr", "2c", 0.25, 0.25, 0.2356], ["Ru", "2a", 0.75, 0.25, 0], ["Pd", "2c", 0.25, 0.25, 0.6348], ["Sn", "2b", 0.75, 0.25, 0.5], ["Sn", "2c", 0.25, 0.25, 0.8834]]}}, "notes_on_the_results": {"notes": ["The formation energy is relative to fcc Sr (ferromagnetic in r²SCAN, unlike the real metal; the moments lower that metal by about 8 meV per Sr atom), hcp Ru, fcc Pd (ferromagnetic in r²SCAN, unlike the real metal; the moments lower that metal by about 10 meV per Pd atom) and grey Sn.", "No lower state came from starting with parallel or opposed spins."]}, "run_times": {"relaxation_and_ground_state": ["The learned potential PET-MAD, first guess at the structure, which DFT may not use (10 atoms): 13 s on 4 vCPUs (AMD EPYC).", "r²SCAN single point, 7 runs (10 atoms): from 12 s (75 k-points, spin-polarised) to 34 s (384 k-points) on 4 vCPUs (Intel Xeon), summing to 3.0 min.", "r²SCAN single point, 3 runs (20 atoms, 72 k-points, spin-polarised, light settings): 8 to 18 s each on 16 vCPUs, summing to 43 s.", "r²SCAN relaxation (10 atoms, 192 k-points, 5 steps): 12 s on 16 vCPUs (AMD EPYC).", "r²SCAN single point with band energies (10 atoms, 196 k-points, bands at 111 k-points): 8 s on 16 vCPUs (AMD EPYC).", "r²SCAN single point with density of states (10 atoms, 147 k-points, 1,176-point k-mesh for the density of states): 16 s on 16 vCPUs (Intel Xeon).", "r²SCAN+SOC single point with density of states (10 atoms, 147 k-points, 1,176-point k-mesh for the density of states): 22 s on 16 vCPUs (AMD EPYC).", "Together these used 40 vCPU-minutes."]}}